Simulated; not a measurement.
{"material": "Ni₃Sn₂ with Pb on 2 of 8 Sn sites", "family": "alloyed compounds of solder joints and wire bonds", "design": {"compound": "Ni3Sn2", "pad_additive": "none", "pad_percent": 10, "solder_additive": "Pb", "solder_percent": 20}, "formula": "Ni6Sn3Pb", "started_from": "a structure of the plain compound from a list of calculated crystals, which a learned potential may have relaxed", "space_group_of_that_start": "Pnma", "method": "r²SCAN, at 0 K, with the cell and atoms relaxed and without spin–orbit coupling", "check_against_measurements": {"summary": "For plain compounds the change of volume passed its check against diffraction, where differences between two missed by 1.6 percentage points (root mean square, 106 crystals), or 2.1 for those of Fe and Co (19). So did an additive's effect on it in alloys without Fe or Co, missing by 0.8 in 10 series. The heat was compared with calorimetry on 52 crystals, and on 11 additions, whose effects it missed by 3.7 kJ for each mole of atoms, against a bar of 2.5, and the energy above rivals is unchecked.", "properties": {"change of volume": {"bar": "missed, with an error in an additive's effect of 1.01 percentage points in alloys with Fe or Co, the only ones that missed, against a bar of 1 and 1.7 for predicting no change", "least_change_taken_as_resolved": "2.2 percentage points"}, "heat of reaction": {"bar": "missed, with an error in a change of 11 kJ for each mole of atoms, against a bar of 8 and 27 for predicting no change", "least_change_taken_as_resolved": "11.1 kJ/mol of atoms"}}}, "warnings": "The compound is in the lowest of the ordered structures that were tried, which isn't always the one that is known, and it may form only when hot or under pressure. Most measured compounds of Cu, Ni, Fe and Co give out more heat than is calculated, so a positive heat needn't mean that one doesn't form. The rivals are the elements and a list of binary compounds, calculated in the same way, with no solid solutions or ternary compounds. Phonons aren't tested.", "volume_change_on_forming_from_the_solid_elements_percent": -14.28, "heat_of_formation_kJ_per_mole_of_atoms": -16.43, "energy_above_its_rivals_kJ_per_mole_of_atoms": 2.8, "rivals_lowest_mixture_by_shares_of_the_atoms": {"Ni": 0.15, "Pb": 0.1, "Ni3Sn2": 0.75}, "largest_move_of_an_atom_on_relaxing_angstrom": 0.09, "largest_strain_of_the_cells_shape_percent": 0.5, "passes_the_test_of_stability": true, "test_of_stability": "On relaxing, no atom moves by over 0.6 Å and the cell's shape strains by at most 12%. The crystal also lies at most 5 kJ for each mole of atoms above its rivals, or, if the compound without additives already lies above its own rivals, at most 5 kJ more than that.", "volume_cubic_angstrom_per_atom": 15.167, "density_g_per_cm3": 10.023, "structure_before_relaxing": {"cell_angstrom": [[7.1431, 0.0, 0.0], [0.0, 5.198, 0.0], [0.0, 0.0, 8.169]], "symbols": ["Ni", "Ni", "Ni", "Ni", "Ni", "Ni", "Ni", "Ni", "Ni", "Ni", "Ni", "Ni", "Pb", "Sn", "Sn", "Sn", "Sn", "Sn", "Pb", "Sn"], "fractional_positions": [[0.40805, 0.25, 0.87307], [0.59195, 0.75, 0.12693], [0.73615, 0.4958, 0.87527], [0.26385, 0.9958, 0.12473], [0.76385, 0.5042, 0.37527], [0.76385, 0.9958, 0.37527], [0.26385, 0.5042, 0.12473], [0.73615, 0.0042, 0.87527], [0.23615, 0.4958, 0.62473], [0.90805, 0.25, 0.62693], [0.23615, 0.0042, 0.62473], [0.09195, 0.75, 0.37307], [0.06071, 0.25, 0.90343], [0.59639, 0.25, 0.1408], [0.40361, 0.75, 0.8592], [0.90361, 0.75, 0.6408], [0.09639, 0.25, 0.3592], [0.56071, 0.25, 0.59657], [0.93929, 0.75, 0.09657], [0.43929, 0.75, 0.40343]]}, "structure_after_relaxing": {"cell_angstrom": [[7.1734, 0.0, 0.0175], [-0.0, 5.1733, 0.0], [0.0199, 0.0, 8.1743]], "symbols": ["Ni", "Ni", "Ni", "Ni", "Ni", "Ni", "Ni", "Ni", "Ni", "Ni", "Ni", "Ni", "Pb", "Sn", "Sn", "Sn", "Sn", "Sn", "Pb", "Sn"], "fractional_positions": [[0.40989, 0.25, 0.87312], [0.59011, 0.75, 0.12688], [0.72596, 0.49637, 0.86918], [0.27404, 0.99637, 0.13082], [0.76254, 0.50235, 0.37744], [0.76254, 0.99765, 0.37744], [0.27404, 0.50363, 0.13082], [0.72596, 0.00363, 0.86918], [0.23746, 0.49765, 0.62256], [0.90476, 0.25, 0.62326], [0.23746, 0.00235, 0.62256], [0.09524, 0.75, 0.37674], [0.06027, 0.25, 0.90195], [0.59731, 0.25, 0.14038], [0.40269, 0.75, 0.85962], [0.90156, 0.75, 0.63821], [0.09844, 0.25, 0.36179], [0.55895, 0.25, 0.59646], [0.93973, 0.75, 0.09805], [0.44105, 0.75, 0.40354]]}, "additives_sites": "One ordered arrangement, the lowest that the learned potential PET-MAD found on relaxing candidates. It also gave the starting volume.", "unused_percentage": "Where the design's additive is \"none\", nothing is added, and the percentage beside it has no effect.", "run_times": ["search of arrangements with the learned potential PET-MAD (20 atoms): 29 s on 16 vCPUs (AMD EPYC).", "r²SCAN relaxation of the cell, 2 runs (20 atoms): 278 to 305 s each on 16 vCPUs (AMD EPYC).", "r²SCAN bands in the DFT code (20 atoms): 62 s on 16 vCPUs (AMD EPYC)."]}